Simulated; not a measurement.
{"formula": "Y2AlB2", "space_group": "Cmmm", "property": "relaxed structure and formation energy", "method": {"name": "r²SCAN", "program": "dft", "known_error": "On alloys and other crystals with few anions or none in our tests, it missed measured formation enthalpies by 0.05 eV per atom and volumes by 1.5% on average. Its competing phases and elements may have used any of our builds. Put on one zero, their energies agreed within 0.13 meV per atom in nine of ten, but about one magnetic run in fifty ended in another state."}, "notes": ["A learned potential took the relaxation's first steps, and DFT finished it. No distortion of lower symmetry was looked for, except any that an order of spins or orbitals brings, so the crystal may be unstable against one.", "The hull is built from a list of measured and predicted phases of these elements, in the same method. Most of those were relaxed by a learned potential and then loosely by DFT, which in a few left the potential's cell as it was.", "In our tests the cohesive energies of 22 transition metals missed by 0.4 eV per atom on average, and a compound carries its elements' errors in proportion.", "The states at the Fermi level are averaged over about 0.1 eV.", "The formation energy is relative to hcp Y (ferromagnetic in r²SCAN, unlike the real metal; the moments lower that metal by about 40 meV per Y atom), fcc Al and α-rhombohedral B.", "Our list of phases has no other structure of this formula, so none was compared."], "values": {"formation_energy_eV_per_atom": -0.499, "energy_above_hull_meV_per_atom": 71, "cohesive_energy_eV_per_atom": 5.34, "band_gap_eV": 0.0, "states_at_fermi_level_per_eV_per_atom": 0.34, "unenhanced_sommerfeld_coefficient_mJ_per_K2_per_mol_of_atoms": 0.79, "density_g_per_cm3": 4.56, "volume_Å3_per_atom": 16.49, "magnetic_order": "none", "dimensions_of_bonding": 3, "is_polar": false, "nearest_neighbours_Å": {"B–B": 1.82, "Y–B": 2.66, "Al–B": 2.83}, "neighbours": {"Y": "6 B (2 at 2.66 and 4 at 2.77 Å), 4 Al at 3.10 Å and 5 Y (2 at 3.31, 2 at 3.34 and 1 at 3.52 Å)", "Al": "2 B at 2.83 Å, 8 Y at 3.10 Å and 2 Al at 3.31 Å", "B": "2 B at 1.82 Å (131° apart), 6 Y (2 at 2.66 and 4 at 2.77 Å) and 1 Al at 2.83 Å"}, "lowest_mixture_of_other_formulas": [{"formula": "Y2B5", "space_group": "P2_1/c", "share_of_atoms": 0.56, "formation_energy_eV_per_atom": -0.668, "structure_is_by_analogy": true}, {"formula": "YAl", "space_group": "Pbcm", "share_of_atoms": 0.24, "formation_energy_eV_per_atom": -0.479, "structure_is_by_analogy": true}, {"formula": "Y3Al2", "space_group": "I4/mcm", "share_of_atoms": 0.2, "formation_energy_eV_per_atom": -0.4, "structure_is_by_analogy": true}], "energy_above_that_mixture_meV_per_atom": 71}, "structure": {"cell": {"a": 3.311, "b": 12.839, "c": 3.878}, "sites": [["Y", "4i", 0, 0.1369, 0], ["Al", "2c", 0.5, 0, 0.5], ["B", "4j", 0, 0.2793, 0.5]], "relaxed_in": "r²SCAN", "before_relaxation": {"source": "a calculated one from the Open Quantum Materials Database", "space_group": "Cmmm", "cell": {"a": 3.303, "b": 12.912, "c": 3.862}, "sites": [["Y", "4i", 0, 0.1372, 0], ["Al", "2c", 0.5, 0, 0.5], ["B", "4j", 0, 0.2785, 0.5]]}}, "notes_on_the_results": {"notes": ["No lower state came from starting with parallel spins."]}, "run_times": {"relaxation_and_ground_state": ["The learned potential PET-MAD, first guess at the structure, which DFT may not use (5 atoms): 10 s on 4 vCPUs (Intel Xeon).", "r²SCAN single point, 5 runs (5 atoms): from 6 s (144 k-points, spin-polarised) to 16 s (450 k-points, spin-polarised, light settings) on 4 vCPUs (AMD EPYC), summing to 51 s.", "r²SCAN relaxation, 2 runs (5 atoms, 450 k-points): 6 s (2 steps) and 12 s (7 steps) on 4 vCPUs (AMD EPYC).", "r²SCAN relaxation (5 atoms, 1,080 k-points, 5 steps): 32 s on 16 vCPUs (AMD EPYC).", "r²SCAN single point with band energies (5 atoms, 540 k-points, bands at 415 k-points): 9 s on 4 vCPUs (AMD EPYC).", "Together these used 14 vCPU-minutes."]}}